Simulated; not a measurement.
{"material": "Co₂Al₅ with Au on 2 of 8 Co sites and Pb on 2 of 20 Al sites", "family": "alloyed compounds of solder joints and wire bonds", "design": {"compound": "Co2Al5", "pad_additive": "Au", "pad_percent": 20, "solder_additive": "Pb", "solder_percent": 10}, "method": "r²SCAN with PAW at 550 eV and 0.25 eV of Methfessel–Paxton smearing, on a k-mesh that stands for a block about 54 Å wide (80 Å for cells of up to eight atoms). The cell and atoms are relaxed within their starting symmetry, from a measured structure or a listed one that a learned potential may have relaxed. Additives sit where the learned potential PET-MAD, by relaxing candidates, finds them lowest. The elements and rivals were relaxed beforehand in the same way. Where a crystal has no moments and its bands overlap by under 0.4 eV, its gap is given too, in r²SCAN and HSE06, without spin–orbit coupling.", "check_against_measurements": {"summary": "For plain compounds the change of volume passed its check against diffraction, where differences between two missed by 1.6 percentage points (root mean square, 106 crystals), or 2.1 for those of Fe and Co (19). So did an additive's effect on it in alloys without Fe or Co, missing by 0.8 in 10 series. The heat was compared with calorimetry on 52 crystals, and on 11 additions, whose effects it missed by 3.7 kJ for each mole of atoms, against a bar of 2.5, and the energy above rivals is unchecked.", "properties": {"change of volume": {"bar": "missed, with an error in an additive's effect of 1.01 percentage points in alloys with Fe or Co, the only ones that missed, against a bar of 1 and 1.7 for predicting no change", "least_change_taken_as_resolved": "2.2 percentage points"}, "heat of reaction": {"bar": "missed, with an error in a change of 11 kJ for each mole of atoms, against a bar of 8 and 27 for predicting no change", "least_change_taken_as_resolved": "11.1 kJ/mol of atoms"}}}, "no_result": "The electrons did not reach self-consistency.", "run_times": ["search of arrangements with the learned potential PET-MAD (28 atoms): 92 s on 16 vCPUs (Intel Xeon).", "a step, with no result: 2,222 s on 16 vCPUs (AMD EPYC)."]}